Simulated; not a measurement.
{"formula": "Ba2CuO3", "space_group": "Immm", "property": "core-level shift in X-ray photoemission", "of": {"line": "Cu 2p", "reference": "copper, in space group 225"}, "method": {"name": "r²SCAN without spin–orbit coupling, with a core electron lifted to the lowest empty level on one atom in a supercell of 72 atoms, and the valence electrons relaxed (ΔSCF). Our own script subtracts the reference crystal's result", "program": "VASP 6.6.1, with our DFT code and pydefect 0.10.1 for a charged supercell's images", "known_error": "Our only tests on magnets were ten lines of Fe, Co, Ni, NiO, Co₃Sn₂S₂, CuBi₂O₄ and VN (to which r²SCAN gives moments), of which divalent Cu's lay 1.9 eV below the measured one with the electron lifted as here, and the others from 0.7 below to 0.4 above, while in ionic oxides without moments most lines were about 1 eV too high."}, "notes": ["Counted from the valence band's top, as the known error's measurements of such crystals are too, a shift tells as much of that top as of the atom's charge. Counted from the Fermi level, as most spectra are, the line would lie higher by up to that top's real distance from the conduction band. The top is r²SCAN's, whose error differs between kinds of state, so a small shift between two crystals with unlike tops may be the functional's.", "A positive shift is a higher binding energy than the reference's. The initial-state part is from the level's depth in the ground state, and the screening part is positive where the hole is screened less well than in the reference. Satellites, vibrations and surfaces are left out.", "The reference was calculated at its measured structure.", "The remaining notes are on the crystal's structure and ground state.", "r²SCAN can choose the wrong magnetic order, or give one to a crystal that really has none."], "caution": "Some of these results are doubtful; see the notes after them.", "structure": {"cell": {"a": 3.802, "b": 4.105, "c": 13.091}, "sites": [["Ba", "4i", 0, 0, 0.3544], ["Cu", "2a", 0, 0, 0], ["O", "2d", 0.5, 0, 0.5], ["O", "4i", 0, 0, 0.1469]], "relaxed_in": "r²SCAN", "starting_structure": "a calculated one from the Materials Project"}, "values": {"binding_energy_from_the_valence_band_top_eV": 931.94, "binding_energy_shift_eV": -0.76, "initial_state_part_eV": 0.12, "screening_part_eV": -0.88, "counted_from": "the valence band's top", "reference_counted_from": "the Fermi level"}, "ground_state": {"method": "r²SCAN", "program": "our DFT code", "energy_above_hull_meV_per_atom": 0, "magnetic_order": "antiferromagnetic"}, "notes_on_the_results": {"notes": ["Divalent Cu's line probably comes out about 2 eV too low, so even the shift's sign may be wrong.", "The spins were started in the crystal's antiferromagnetic order. The reference, copper, is calculated with no moments allowed, so any shift includes what the moments themselves do. The calculated moment on Cu, if it is real, would split the line into a multiplet. That is left out, since the level is averaged over both spins, so a spectrum's tallest peak may lie elsewhere. The hole changes its atom's valence moment from 0.4 to 0.0 μB. A real line then has satellites, and this is the energy of its best screened part.", "In r²SCAN, whose gaps are usually too narrow, the hole pulls an empty level down to the valence band, and electrons fall into it. That makes the energy less sure than usual. With the core electron taken out, the supercell's charge then spreads through that band, and a point charge's correction for its periodic images doesn't apply. So the energy is a neutral supercell's, in which the core electron stays, and which has no such correction. That stands for photoemission with the lowered level filled, since taking an electron from the valence band's top, far from the hole, costs nothing on this scale. If a real hole pulls such a level down too, its line has satellites, and this is the energy of its best screened part.", "The level's depth is from the crystal's own cell, and the screening part from two runs of the supercell with the same settings, with the hole and without. There the hole's atom is a species of its own, and the others may have softer PAW files. The neutral supercell was run beside a charged one, and is taken since its energy is lower than that one's with the correction. Its valence band's top is placed by a further run of the crystal's own cell, with the other atoms' PAW files.", "The remaining notes are on the crystal's structure and ground state.", "Without a U, the gap in r²SCAN of a compound with moments on an open d shell can be several times too narrow."]}, "run_times": {"this_property": ["Our DFT code, PBEsol+U DFPT permittivity and Born charges with their ground state (12 atoms, 160 k-points, 640-point k-mesh for the field's response in a reduced basis, spin-polarised): 9.0 min on 16 vCPUs (AMD EPYC).", "pydefect, image-charge correction: 2 s on 4 vCPUs (Intel Xeon).", "Its runs, timed or not, include those on its reference."]}}